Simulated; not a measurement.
{"formula": "Hf3AlN", "space_group": "Cmcm", "property": "orbital make-up of the electronic states", "method": {"name": "r²SCAN, with Löwdin's projections of the states", "program": "our DFT code", "known_error": "In our tests on 61 crystals, our DFT code and VASP agreed within 0.05 eV on a centre and 1 point on a share nine times in ten, but another choice of orbitals often changes a share by 10 to 60% of itself, and typically moves a centre by 0.1 eV, or by 0.3 for an early metal's d and 0.7 for a metal's p."}, "notes": ["Our DFT code projects the states on free atoms' orbitals, made orthogonal by Löwdin's method, and our own script averages over energy, so counts and shares are approximate.", "A shell's centre is the mean energy of the middle 80% of its filled states, over all its element's atoms, and its marks are the means around their 10% and 90% points. Its count includes its share of the bonds, so a formally empty shell has one too.", "What a shell has below the lowest energy that is counted, as in the 2s bands of N, O and F, is left out, so its count can be short.", "Energies are from the Fermi level, and states are counted down to −12 eV. A shell may have gaps between its marks, so its centre is a mean and needn't be a level. Weight in a distant band can pull a mark far out, and the centre too.", "Densities of states are of both spins, and are converged to about 5%, except beside narrow peaks and in dips. Those at the Fermi level are averaged over about 0.1 eV, so beside a steep edge they take in its tail.", "The rest of the states lies in shells that aren't named, such as most elements' outer s, or in no orbital, as between the atoms. Most metals' empty p shells aren't projected on, so their neighbours' counts and shares take in part of that weight.", "These states are calculated without spin–orbit coupling, which would split Hf 5d."], "structure": {"cell": {"a": 3.308, "b": 11.345, "c": 8.857}, "sites": [["Hf", "4c", 0, 0.0434, 0.25], ["Hf", "8f", 0, 0.3714, 0.0421], ["Al", "4c", 0, 0.7469, 0.25], ["N", "4a", 0, 0, 0]], "relaxed_in": "r²SCAN", "starting_structure": "a calculated one from the Materials Project"}, "values": {"filled_shells": {"Hf 5d": {"electrons_per_atom": 2.9, "centre_eV": -2.31, "lower_mark_eV": -5.8, "upper_mark_eV": -0.4}, "Al 3p": {"electrons_per_atom": 2.4, "centre_eV": -2.43, "lower_mark_eV": -5.3, "upper_mark_eV": -0.9}, "N 2p": {"electrons_per_atom": 4.1, "centre_eV": -5.32, "lower_mark_eV": -6.6, "upper_mark_eV": -3.5}}, "states_at_the_fermi_level_per_eV_per_atom": 0.46, "mean_states_per_eV_per_atom_in_ranges_from_the_fermi_level": {"−1.5 to 0 eV": 0.58, "−0.3 to 0 eV": 0.52, "0 to 0.3 eV": 0.39, "0 to 1.5 eV": 0.42}, "shares_at_the_fermi_level_percent": {"Hf 5d": 85, "Al 3p": 7, "N 2p": 2, "the rest": 7}, "states_at_the_fermi_level_per_eV_per_atom_of_its_element": {"Hf 5d": 0.65, "Al 3p": 0.15, "N 2p": 0.053}}, "ground_state": {"method": "r²SCAN", "program": "our DFT code", "energy_above_hull_meV_per_atom": 0, "magnetic_order": "none"}, "notes_on_the_results": {"notes": ["Within 1.5 eV of the Fermi level the density of states, per eV and atom and averaged over about 0.1 eV, is highest (0.79) at the lower end of that range. Within 1.5 eV of the Fermi level it is lowest (0.35) at +0.25 eV."]}, "run_times": {"this_property": ["Our DFT code, r²SCAN single point with density of states (10 atoms, 484 k-points, 3,528-point k-mesh for the density of states): 80 s on 16 vCPUs (Intel Xeon)."]}}